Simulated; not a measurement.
{"formula": "Sr2CaPN", "space_group": "P4/mmm", "property": "band gap", "method": {"name": "HSE06, without phonons or spin–orbit coupling, but for the values that name the coupling", "program": "dft", "known_error": "In our tests on 150 semiconductors to which it gave 1 to 4 eV, HSE06 missed the measured gap by 0.3 eV on average, and was up to about 1 eV too narrow in ionic ones."}, "values": {"band_gap_eV": 1.07, "gap_type": "direct", "valence_top_at": "Γ", "conduction_bottom_at": "Γ", "least_direct_gap_eV": 1.07, "band_gap_with_spin_orbit_eV": 1.07}, "structure": {"cell": {"a": 5.053, "c": 4.723}, "sites": [["Sr", "2e", 0, 0.5, 0.5], ["Ca", "1a", 0, 0, 0], ["P", "1c", 0.5, 0.5, 0], ["N", "1b", 0, 0, 0.5]], "relaxed_in": "r²SCAN", "starting_structure": "a calculated one from the Alexandria database"}, "ground_state": {"method": "r²SCAN", "program": "dft", "energy_above_hull_meV_per_atom": 64, "band_gap_eV": 0.66, "magnetic_order": "none"}, "notes_on_the_results": {"notes": ["Spin–orbit coupling doesn't change the gap in r²SCAN on this structure, and so is taken not to change HSE06's."]}, "run_times": {"this_property": ["HSE06 single point (5 atoms, 128 k-points): 8 s on 16 vCPUs (AMD EPYC).", "r²SCAN+SOC single point with band energies (5 atoms, 128 k-points, with a search for the band edges over many further k-points): 7 s on 16 vCPUs (AMD EPYC).", "Together these used 4.0 vCPU-minutes.", "Of these, the runs added for a study of the band edges with spin–orbit coupling (methods run: r²SCAN+SOC) used 1.9 vCPU-minutes.", "A calculation may also rest on runs that weren't added for it."]}}